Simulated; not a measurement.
{"material": "amorphous Si₈₈Al₇Ca₅ oxynitride with 51% N", "family": "silicate glasses and oxynitrides", "design": {"base": "Si", "second": "Ca", "second_percent": 5, "third": "Al", "third_percent": 7, "fourth": null, "fourth_percent": 0, "nitrogen": 51}, "nominal_atomic_percent": {"Al": 2.77, "Ca": 1.98, "N": 30.81, "O": 29.6, "Si": 34.84}, "method": "One cell of this glass, which learned potentials quenched from the melt and DFT then relaxed. One cell's values scatter about the glass's. Springs kept the hot anions from pairing. So fast a quench leaves more disorder than a real glass has, and the composition may really crystallise or unmix. VASP then calculated the cells in r²SCAN+rVV10 at one k-point, without spin. A cell counts as relaxed if no force is over 0.15 eV/Å. A learned potential proposes how the ions follow a strain or a field, and directions in which it slides are pinned. That can leave one cell's modulus a fifth too high. The moduli are Voigt's averages, an upper bound. Neighbours are counted within 1.32 times the cation's usual distance to its three nearest anions, and their means are over the cations. The mean bond length averages each kind of bond's median. The formation energy is from the elements' crystals and molecules, whose runs had their own cutoff and k-meshes, with no correction. The electrons' responses are plain r²SCAN's. The spectrum is of independent electrons on a finer mesh, with the empty bands raised by HSE06's shift. Tauc's line is fitted where α is 30,000 to 200,000 per cm, and no gap is given where it ends well below the cells' lowest transitions. The index is at 633 nm, from ε∞ in a finite field, with that spectrum's dispersion.", "check_against_measurements": {"summary": "Against measurements on dense films and bulk glasses of oxides and oxynitrides, this method's mean error, and its root-mean-square error in a change, were: density 1% low and 5% (45 cases); Young's modulus 18% low and 21% (29 cases); index 1% high and 3% (34 cases); dielectric constant κ 3% low and 37% (76 cases); Tauc gap 13% low and 23% (31 cases, and 1 with no value). Over amorphous materials of all sorts, they were 1% high and 2% for 50 bond lengths, and 1% high and 13% for 53 coordination numbers. No formation energy or thermal conductivity was compared.", "properties": {"density": {"bar": "met", "least_change_taken_as_resolved": "12%"}, "Young's modulus": {"bar": "missed, with an error in a change of 21% (23% among films), against a bar of 11% and 64% for predicting no change", "least_change_taken_as_resolved": "26%"}, "refractive index": {"bar": "missed, with an error in a change of 4.1% among films, against a bar of 3.5% and 19% for predicting no change", "least_change_taken_as_resolved": "7%"}, "dielectric constant κ": {"bar": "missed, with an error in a change of 37% (45% among films), against a bar of 15% and 90% for predicting no change", "least_change_taken_as_resolved": "57%"}, "Tauc gap": {"bar": "missed, with an error in a change of 23%, against a bar of 9% and 39% for predicting no change", "least_change_taken_as_resolved": "26%"}, "mean bond length": {"bar": "missed, with an error in a change of 2.7% among films, against a bar of 2% and 22% for predicting no change", "least_change_taken_as_resolved": "4%"}, "mean coordination number": {"bar": "missed, with an error in a change of 13% (15% among films), against a bar of 10% and 69% for predicting no change", "least_change_taken_as_resolved": "17%"}}}, "atoms_in_the_cell": {"Al": 3, "Ca": 2, "N": 31, "O": 30, "Si": 35}, "density_g_per_cm3": 2.861, "youngs_modulus_gpa": 157.241, "mean_coordination": 4.15, "mean_bond_length_angstrom": 1.786, "formation_energy_ev_per_atom": -1.941, "static_dielectric_constant": 6.945, "refractive_index": 1.807, "tauc_gap_ev": 5.141, "bulk_modulus_gpa": 101.088, "shear_modulus_gpa": 63.365, "electronic_dielectric_constant": 3.193, "hse06_gap_between_levels_at_gamma_ev": 4.419, "failures": [], "structure_from_the_learned_potential": {"cubic_cell_side_angstrom": 10.624, "positions_angstrom": {"Al": [[10.335, 0.224, 5.224], [7.295, 4.606, 6.939], [2.004, 4.633, 9.797]], "Ca": [[9.635, 5.07, 2.375], [7.041, 2.741, 9.183]], "N": [[6.66, 5.438, 0.363], [4.011, 9.391, 2.159], [0.548, 5.643, 7.675], [4.847, 7.038, 4.269], [5.474, 4.464, 7.585], [4.404, 7.218, 7.019], [2.431, 5.628, 5.535], [7.287, 1.113, 0.46], [0.252, 8.919, 9.84], [2.823, 4.139, 7.965], [1.046, 5.947, 3.014], [8.033, 6.248, 3.619], [6.51, 6.871, 8.687], [9.277, 7.671, 7.882], [3.173, 1.761, 2.028], [6.921, 8.855, 6.882], [8.163, 9.485, 9.587], [7.502, 6.283, 6.205], [1.493, 8.289, 7.439], [3.993, 9.835, 6.348], [6.514, 0.519, 5.509], [0.29, 2.273, 1.379], [5.733, 0.952, 2.349], [8.429, 4.736, 8.54], [9.343, 1.706, 5.866], [8.88, 3.976, 0.432], [0.389, 3.667, 9.448], [5.304, 2.868, 0.398], [10.378, 6.877, 5.405], [2.389, 8.003, 4.859], [4.397, 0.202, 10.521]], "O": [[4.355, 2.225, 6.199], [6.876, 8.703, 4.135], [5.361, 8.248, 0.078], [1.523, 10.5, 1.103], [8.95, 9.775, 5.383], [9.492, 1.445, 9.9], [7.157, 2.893, 6.762], [9.008, 4.47, 5.637], [0.806, 3.497, 6.102], [7.559, 0.763, 7.911], [1.232, 10.418, 5.894], [3.271, 6.95, 1.823], [10.171, 3.216, 3.746], [0.307, 0.664, 3.631], [5.908, 7.323, 2.199], [2.725, 3.96, 0.588], [9.532, 10.077, 1.128], [5.467, 9.69, 8.54], [8.96, 6.821, 10.396], [8.613, 1.326, 2.862], [3.909, 0.585, 4.286], [4.728, 4.364, 2.264], [1.383, 6.044, 0.147], [2.181, 1.749, 10.127], [0.789, 8.117, 1.717], [7.142, 3.35, 2.363], [2.44, 10.465, 8.552], [4.356, 1.962, 8.6], [2.863, 8.593, 10.129], [4.376, 6.056, 9.618]], "Si": [[4.224, 3.242, 7.522], [8.24, 5.301, 10.245], [7.371, 9.619, 5.318], [6.582, 7.133, 3.684], [5.029, 6.018, 8.093], [10.01, 3.187, 5.388], [5.746, 6.753, 10.263], [7.63, 7.324, 7.465], [1.651, 6.685, 1.62], [7.078, 9.896, 8.336], [3.339, 0.933, 9.352], [0.387, 9.392, 0.878], [7.238, 1.717, 2.188], [4.712, 0.702, 5.665], [4.149, 0.435, 2.73], [4.366, 7.733, 2.721], [10.115, 4.636, 8.478], [2.259, 9.226, 6.07], [1.283, 6.611, 4.518], [9.362, 8.189, 9.498], [3.853, 3.248, 1.4], [6.093, 4.136, 1.375], [4.084, 9.203, 0.417], [10.066, 2.86, 10.606], [10.182, 1.818, 2.866], [8.798, 6.107, 5.106], [5.051, 8.814, 7.188], [5.57, 1.169, 0.627], [8.649, 0.201, 10.59], [7.727, 1.475, 6.365], [3.636, 6.886, 5.452], [1.748, 9.018, 8.98], [1.761, 4.681, 6.771], [0.134, 7.226, 7.076], [1.782, 1.471, 1.057]]}}, "structure_relaxed_by_dft": {"cubic_cell_side_angstrom": 10.611, "positions_angstrom": {"Al": [[10.329, 0.221, 5.225], [7.3, 4.602, 6.918], [2.007, 4.632, 9.788]], "Ca": [[9.618, 5.06, 2.352], [7.011, 2.75, 9.176]], "N": [[6.658, 5.433, 0.369], [4.007, 9.375, 2.155], [0.557, 5.639, 7.662], [4.847, 7.028, 4.257], [5.47, 4.461, 7.565], [4.389, 7.208, 7.008], [2.429, 5.622, 5.522], [7.283, 1.114, 0.459], [0.253, 8.914, 9.828], [2.821, 4.138, 7.963], [1.031, 5.938, 3.006], [8.027, 6.224, 3.602], [6.497, 6.856, 8.677], [9.266, 7.667, 7.871], [3.175, 1.764, 2.025], [6.906, 8.847, 6.875], [8.152, 9.468, 9.579], [7.487, 6.286, 6.186], [1.493, 8.281, 7.424], [3.989, 9.822, 6.341], [6.507, 0.522, 5.496], [0.289, 2.276, 1.382], [5.725, 0.938, 2.348], [8.426, 4.742, 8.526], [9.335, 1.701, 5.873], [8.846, 3.947, 0.427], [0.392, 3.674, 9.445], [5.292, 2.869, 0.411], [10.363, 6.868, 5.394], [2.387, 7.998, 4.845], [4.379, 0.207, 10.511]], "O": [[4.35, 2.229, 6.188], [6.879, 8.685, 4.133], [5.346, 8.231, 0.075], [1.529, 10.497, 1.094], [8.945, 9.764, 5.39], [9.5, 1.428, 9.882], [7.152, 2.891, 6.768], [8.989, 4.462, 5.64], [0.804, 3.498, 6.093], [7.535, 0.763, 7.911], [1.24, 10.416, 5.897], [3.267, 6.93, 1.809], [10.153, 3.218, 3.748], [0.316, 0.665, 3.634], [5.909, 7.308, 2.185], [2.71, 3.958, 0.602], [9.523, 10.061, 1.133], [5.45, 9.672, 8.537], [8.957, 6.806, 10.388], [8.607, 1.316, 2.865], [3.895, 0.583, 4.285], [4.726, 4.372, 2.268], [1.372, 6.042, 0.138], [2.178, 1.762, 10.107], [0.804, 8.116, 1.722], [7.133, 3.339, 2.376], [2.436, 10.46, 8.537], [4.364, 1.966, 8.591], [2.862, 8.58, 10.103], [4.364, 6.031, 9.61]], "Si": [[4.223, 3.244, 7.51], [8.229, 5.289, 10.229], [7.364, 9.611, 5.314], [6.584, 7.118, 3.673], [5.012, 6.006, 8.08], [9.993, 3.179, 5.389], [5.737, 6.736, 10.255], [7.619, 7.314, 7.456], [1.644, 6.674, 1.617], [7.064, 9.877, 8.335], [3.336, 0.94, 9.339], [0.393, 9.387, 0.878], [7.227, 1.703, 2.194], [4.703, 0.704, 5.661], [4.137, 0.432, 2.729], [4.362, 7.717, 2.709], [10.112, 4.634, 8.465], [2.264, 9.219, 6.059], [1.276, 6.606, 4.506], [9.351, 8.176, 9.492], [3.849, 3.254, 1.408], [6.094, 4.134, 1.382], [4.076, 9.193, 0.412], [10.052, 2.848, 10.587], [10.174, 1.818, 2.865], [8.785, 6.099, 5.094], [5.039, 8.799, 7.181], [5.563, 1.165, 0.624], [8.64, 0.198, 10.577], [7.717, 1.473, 6.366], [3.634, 6.878, 5.436], [1.744, 9.012, 8.961], [1.764, 4.679, 6.76], [0.134, 7.218, 7.064], [1.784, 1.485, 1.055]]}}, "run_times": ["melt and quench on the learned potential PET-MAD-S 1.6 (with VASP's single points, to correct its pressure), 6 runs (96 to 101 atoms): 5,523 to 5,953 s each on 4 vCPUs (AMD EPYC).", "r²SCAN+rVV10 relaxation in VASP, 6 runs (96 to 101 atoms): 192 to 388 s each on 16 vCPUs (AMD EPYC, Intel Xeon).", "r²SCAN response to a field in VASP, 4 runs (96 to 101 atoms): 364 to 616 s each on 16 vCPUs (AMD EPYC, Intel Xeon).", "r²SCAN+rVV10 force constants in VASP, 4 runs (96 to 101 atoms): 305 to 610 s each on 16 vCPUs (AMD EPYC, Intel Xeon).", "r²SCAN+rVV10 elastic constants in VASP, 6 runs (96 to 101 atoms): 335 to 1,183 s each on 16 vCPUs (AMD EPYC, Intel Xeon).", "HSE06 levels in VASP, 4 runs (96 to 101 atoms): 78 to 109 s each on 16 vCPUs (Intel Xeon).", "r²SCAN optical spectrum in VASP, 4 runs (96 to 101 atoms): 485 to 805 s each on 16 vCPUs (AMD EPYC, Intel Xeon)."]}